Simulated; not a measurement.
{"formula": "Pa2PI2", "space_group": "P-3m1", "property": "electric field gradients and quadrupole couplings", "method": {"name": "r²SCAN+rVV10", "program": "dft", "known_error": "In our tests on 74 crystals, none a known magnet or with a U, 83 quadrupole couplings lay typically 10% from the measured ones, but small ones can be far off, and in four salts with nearly degenerate d orbitals Fe's Mössbauer splittings were mostly 1.6 to 3 times too large."}, "notes": ["The gradients are for atoms at rest. Vzz is the tensor's principal value of largest size. A coupling is the size of eQVzz/h, for the isotope's tabulated quadrupole moment Q (Stone, IAEA, INDC(NDS)-0833, 2021).", "Spin–orbit coupling is left out, which can move the gradients at and beside Pa and I. In our tests it moved some heavy elements' by next to nothing, and Bi's in Bi₂Se₃ by over half.", "The gradients are those of the magnetic state, whose order, uneven filling of the orbitals or slight distortion can give a site a gradient or an asymmetry that the structure's symmetry forbids. Where it makes a site's atoms differ, the largest is given. An NQR line leaves out the hyperfine field of that order, which would split it.", "The remaining notes are on the crystal's structure and ground state.", "Few compounds of Pa have been made, so a missing competing phase is likelier than usual.", "A partly filled 5f shell has several states in r²SCAN, and a calculation can end in one that is up to 0.1 eV per atom above the lowest, with another gap and another ranking of the magnetic orders. In our tests, r²SCAN's volumes for metals with moments on uranium, plutonium or americium ran from 6% too small to 15% too large.", "The ground state's moments on protactinium are the spins alone, without the orbital moments that spin–orbit coupling brings. The real moments on protactinium, and their order, may be quite different, and in many such metals they vanish.", "Without a U, r²SCAN+rVV10 can turn an insulating oxide or halide with moments into a metal."], "caution": "Some of these results are doubtful; see the notes after them.", "values": {"sites": {"Pa": {"Vzz_1e21_V_per_m2": null}, "P": {"Vzz_1e21_V_per_m2": 1.03, "asymmetry": 0.0}, "I": {"Vzz_1e21_V_per_m2": 3.03, "asymmetry": 0.0, "Vzz_axis": "along c", "isotope": "127I", "quadrupole_coupling_size_MHz": 50.4, "highest_NQR_line_MHz": 15.1}}}, "structure": {"cell": {"a": 4.077, "c": 10.517}, "sites": [["Pa", "2d", "1/3", "2/3", 0.1313], ["P", "1a", 0, 0, 0], ["I", "2d", "1/3", "2/3", 0.6648]], "relaxed_in": "r²SCAN+rVV10", "starting_structure": "a calculated one from the Open Quantum Materials Database"}, "ground_state": {"method": "r²SCAN+rVV10", "program": "dft", "energy_above_hull_meV_per_atom": 5, "magnetic_order": "ferromagnetic", "kind_of_order_is_decided_in_this_method": false}, "notes_on_the_results": {"notes": ["In 10²¹ V/m², Vzz comes out as +3.85 (asymmetry 0.00) at Pa. That isn't given as a value, since the f shell may be partly filled, and this calculation can't be relied on for which of its orbitals are filled.", "By Löwdin's projections, I's p orbital along the axis of Vzz holds 1.69 electrons, and the two across it 1.69 each on average. These counts move charge from anions to cations, so they compare only between sites with like neighbours, and to about 0.03 electron. In our tests an imbalance of under 0.2 electron followed the gradient poorly.", "At P, a coarser mesh of k-points may change the gradient by up to a quarter, or by 0.04 × 10²¹ V/m² where it is small.", "The remaining notes are on the crystal's structure and ground state.", "The magnetic order is undecided, since the lowest states are too close to rank with confidence. DFT often gives a metal weak moments that the real one lacks, so this one's may not be real.", "Spin–orbit coupling, which is left out, splits the 5f bands of protactinium, and DFT can miss strong correlation in them, so the real states at the Fermi level may be quite different."]}, "run_times": {"this_property": ["r²SCAN+rVV10 single point with electric field gradients, 2 runs (5 atoms, spin-polarised): 47 s (1,458 k-points) and 2.1 min (3,087 k-points) on 16 vCPUs (Intel Xeon).", "r²SCAN+rVV10 single point (5 atoms, 576 k-points, spin-polarised): 1.8 min on 4 vCPUs (Intel Xeon).", "Together these used 53 vCPU-minutes."]}}